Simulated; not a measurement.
{"formula": "C10H6CuN6O8", "space_group": "P-1", "property": "Bader charges", "method": {"name": "r²SCAN+rVV10, with Bader's analysis of the density", "program": "our DFT code", "known_error": "In our tests on over 100 crystals, our DFT code's and VASP's mean charges of an element differed by 0.01 e in the median, and by about 0.3 e at most, in perchlorates, where our DFT code's match a calculation with all the electrons."}, "notes": ["Sites are numbered by element in the order of the structure's list, and are given only where an element's atoms differ by 0.05 e or more.", "A Bader charge is not an oxidation state: in a salt it's usually smaller, and in an alloy it also counts how the atoms share the space.", "Our own script averages the atoms' charges, and gives any maximum of the density on a bond between two like atoms of a non-metal or metalloid to those atoms.", "The remaining notes are on the crystal's structure and ground state.", "Without a U, the gap in r²SCAN+rVV10 of a compound with moments on an open d shell can be several times too narrow.", "r²SCAN+rVV10 can choose the wrong magnetic order, or give one to a crystal that really has none."], "structure": {"cell": {"a": 7.843, "b": 8.633, "c": 10.803, "alpha": 104.24, "beta": 104.03, "gamma": 106.09}, "sites": [["Cu", "2i", 0.0953, 0.1322, 0.4789], ["C", "2i", 0.2052, 0.8361, 0.4385], ["C", "2i", 0.214, 0.1232, 0.744], ["C", "2i", 0.2486, 0.5021, 0.4723], ["C", "2i", 0.3021, 0.0971, 0.9739], ["C", "2i", 0.3401, 0.758, 0.3941], ["C", "2i", 0.3468, 0.1837, 0.8863], ["C", "2i", 0.3516, 0.6468, 0.947], ["C", "2i", 0.3881, 0.7342, 0.8594], ["C", "2i", 0.4354, 0.1408, 0.0994], ["C", "2i", 0.4809, 0.6835, 0.0731], ["O", "2i", 0.0766, 0.7523, 0.4722], ["O", "2i", 0.0452, 0.5017, 0.8039], ["O", "2i", 0.0843, 0.9801, 0.7067], ["O", "2i", 0.142, 0.4225, 0.9753], ["O", "2i", 0.244, 0.9242, 0.1474], ["O", "2i", 0.2399, 0.9871, 0.4375], ["O", "2i", 0.2471, 0.2174, 0.6735], ["O", "2i", 0.4771, 0.9262, 0.7069], ["N", "2i", 0.1651, 0.5135, 0.9057], ["N", "2i", 0.246, 0.3445, 0.4288], ["N", "2i", 0.3045, 0.3317, 0.32], ["N", "2i", 0.3076, 0.5839, 0.3922], ["N", "2i", 0.3421, 0.4748, 0.2973], ["N", "2i", 0.3964, 0.04, 0.1873], ["H", "2i", 0.1679, -0.0053, 0.9426], ["H", "2i", 0.2066, 0.5556, 0.5555], ["H", "2i", 0.2817, 0.7101, 0.7651], ["H", "2i", 0.3269, 0.7582, 0.2915], ["H", "2i", 0.4458, 0.6134, 0.1396], ["H", "2i", 0.4831, 0.8402, 0.4604]], "relaxed_in": "r²SCAN+rVV10", "starting_structure": "a measured one from the Crystallography Open Database"}, "values": {"mean_charges_e": {"Cu": 1.21, "C": 0.55, "O": -0.84, "N": -0.17, "H": 0.16}, "charges_of_unlike_sites_e": {"C1": 1.76, "C2": 1.74, "C3": 1.11, "C4": 0.03, "C5": 0.32, "C6": 0.03, "C7": 0.24, "C8": 0.06, "C9": 0.25, "C10": 0.01, "O1": -1.21, "O2": -0.48, "O3": -1.2, "O4": -0.46, "O5": -0.46, "O6": -1.21, "O7": -1.2, "O8": -0.49, "N1": 0.4, "N2": -0.78, "N3": -0.08, "N4": -0.88, "N5": -0.06, "N6": 0.4}, "mean_basin_volumes_Å3": {"Cu": 9.2, "C": 8.4, "O": 15.5, "N": 10.5, "H": 5.4}}, "ground_state": {"method": "r²SCAN+rVV10", "program": "our DFT code", "energy_above_hull_meV_per_atom": 438, "magnetic_order": "antiferromagnetic"}, "notes_on_the_results": {"notes": ["The basins leave out 3% of the cell, where the density is under 0.001 electrons per bohr³.", "The remaining notes are on the crystal's structure and ground state.", "Its volume ends 7% smaller than in the measured structure from which it began. The calculation leaves out thermal and zero-point expansion."]}, "run_times": {"this_property": ["Our DFT code, r²SCAN+rVV10 single point with Bader charges (62 atoms, 75 k-points, spin-polarised): 4.9 min on 16 vCPUs (AMD EPYC)."]}}